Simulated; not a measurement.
{"formula": "Sr2Pt3AgGa4", "space_group": "P-4m2", "property": "Bader charges", "method": {"name": "r²SCAN, with Bader's analysis of the density", "program": "our DFT code", "known_error": "In our tests on over 100 crystals, our DFT code's and VASP's mean charges of an element differed by 0.01 e in the median, and by about 0.3 e at most, in perchlorates, where our DFT code's match a calculation with all the electrons."}, "notes": ["Sites are numbered by element in the order of the structure's list, and are given only where an element's atoms differ by 0.05 e or more.", "A Bader charge is not an oxidation state: in a salt it's usually smaller, and in an alloy it also counts how the atoms share the space.", "Our own script averages the atoms' charges, and gives any maximum of the density on a bond between two like atoms of a non-metal or metalloid to those atoms.", "Electrons between the atoms, as in an electride, count as an atom's unless the density has a maximum there.", "The values leave out spin–orbit coupling."], "values": {"mean_charges_e": {"Sr": 1.44, "Pt": -1.35, "Ag": -0.38, "Ga": 0.39}, "charges_of_unlike_sites_e": {"Pt1": -1.17, "Pt2": -1.44, "Ga1": 0.46, "Ga2": 0.46, "Ga3": 0.32}, "mean_basin_volumes_Å3": {"Sr": 18.1, "Pt": 27.2, "Ag": 21.0, "Ga": 15.8}}, "structure": {"cell": {"a": 4.459, "c": 10.161}, "sites": [["Sr", "2g", 0, 0.5, 0.2513], ["Pt", "1a", 0, 0, 0], ["Pt", "2g", 0, 0.5, 0.625], ["Ag", "1b", 0.5, 0.5, 0], ["Ga", "1c", 0.5, 0.5, 0.5], ["Ga", "1d", 0, 0, 0.5], ["Ga", "2g", 0, 0.5, 0.8719]], "relaxed_in": "r²SCAN", "starting_structure": "a calculated one from the Alexandria database"}, "ground_state": {"method": "r²SCAN", "program": "our DFT code", "energy_above_hull_meV_per_atom": 8, "magnetic_order": "none"}, "run_times": {"this_property": ["Our DFT code, r²SCAN single point with Bader charges (10 atoms, 432 k-points): 34 s on 4 vCPUs (AMD EPYC)."]}}